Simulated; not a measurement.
{"formula": "Ba2Ti11O24", "space_group": "P1", "property": "surface energy and band edges", "of": {"face": "(1 -1 0)", "terminations": ["half a plane of Ba, with 3 O at 0.47 Å beneath it as cut", "half a plane of Ba, with 3 O at 0.41 Å and Ti3O3 at 1.48 Å beneath it as cut"]}, "method": {"name": "r²SCAN on a slab", "program": "dft"}, "notes": ["The cut leaves half of one plane on each side, and a face that ends in a whole plane can have very different values.", "The cut breaks 10.9 Ba–O (2.74 to 3.34 Å) and 5.5 Ti–O (1.88 to 2.09 Å) bonds per nm², for the two new faces together.", "The slab's two sides differ, so its energy and stress are their means, and any pair of numbers is in the order of the terminations.", "The slab is bare and stoichiometric. A learned potential (PET-OMat) chose its cut.", "The remaining notes are on the crystal's structure and ground state.", "In a wide-gap oxide of Ti, V, Nb, Ta, Mo or W, the gap in r²SCAN is typically 0 to 15% below the measured edge of absorption, by our tests."], "caution": "Some of these results are doubtful; see the notes after them.", "structure": {"cell": {"a": 7.144, "b": 7.418, "c": 8.898, "alpha": 77.91, "beta": 77.63, "gamma": 84.85}, "sites": [["Ba", "1a", -0.0036, -0.0166, 0.0109], ["Ba", "1a", 0.0157, 0.0104, 0.4391], ["Ti", "1a", 0.2054, 0.5427, 0.7561], ["Ti", "1a", 0.2117, 0.541, 0.4204], ["Ti", "1a", 0.2197, 0.5194, 0.0925], ["Ti", "1a", 0.5, 0.1664, 0.9462], ["Ti", "1a", 0.4989, 0.1859, 0.6048], ["Ti", "1a", 0.5209, 0.1694, 0.2651], ["Ti", "1a", 0.5349, 0.8195, 0.4817], ["Ti", "1a", 0.5348, 0.8181, 0.8375], ["Ti", "1a", 0.8258, 0.4906, 0.3245], ["Ti", "1a", 0.8278, 0.4848, 0.004], ["Ti", "1a", 0.8415, 0.4577, 0.6691], ["O", "1a", 0.0464, 0.641, 0.931], ["O", "1a", 0.0474, 0.6461, 0.603], ["O", "1a", 0.0544, 0.6497, 0.2641], ["O", "1a", 0.3218, 0.3952, 0.5963], ["O", "1a", 0.3264, 0.395, 0.9247], ["O", "1a", 0.3398, 0.4068, 0.2626], ["O", "1a", 0.3632, 0.0905, 0.1489], ["O", "1a", 0.3655, 0.0658, 0.8159], ["O", "1a", 0.3735, 0.0702, 0.4731], ["O", "1a", 0.3507, 0.7287, 0.0121], ["O", "1a", 0.3564, 0.7392, 0.3896], ["O", "1a", 0.3777, 0.7274, 0.6969], ["O", "1a", 0.6486, 0.2859, 0.7236], ["O", "1a", 0.6595, 0.2865, 0.4011], ["O", "1a", 0.6694, 0.2695, 0.0569], ["O", "1a", 0.6514, 0.9482, 0.6178], ["O", "1a", 0.6678, 0.9567, 0.9271], ["O", "1a", 0.6882, 0.9641, 0.2993], ["O", "1a", 0.7062, 0.6075, 0.8319], ["O", "1a", 0.7131, 0.618, 0.4952], ["O", "1a", 0.7141, 0.6061, 0.1613], ["O", "1a", 0.9808, 0.3551, 0.8253], ["O", "1a", 0.9846, 0.3567, 0.1634], ["O", "1a", 0.9841, 0.3625, 0.4936]], "relaxed_in": "r²SCAN", "starting_structure": "a calculated one from the Materials Project", "slab": {"atoms": 185, "thickness_A": 24.5, "surface_cell": {"a": 8.9, "b": 10.75, "gamma": 106.7}}}, "values": {"mean_surface_energy_J_per_m2": null, "ionisation_energy_eV": null, "electron_affinity_eV": null}, "ground_state": {"method": "r²SCAN", "program": "dft", "energy_above_hull_meV_per_atom": 29, "magnetic_order": "none"}, "notes_on_the_results": {"notes": ["As cut, the slab has an electric field inside, from a polar cut or from charge that passes between its sides, and it wasn't relaxed. Another termination of this face needn't have one. Such a field tilts a slab's levels, and makes its energy depend on its thickness. So its figures are unreliable, and none is given as a value."], "on_the_method": {"known_error": "None applies, since it gives no value."}}, "run_times": {"this_property": ["The learned potential PET-OMat, first guess at the structure, which DFT may not use (37 atoms): 13 s on 4 vCPUs (AMD EPYC).", "The learned potential PET-OMat, screening and relaxations of candidate slabs, 8 runs: from 12 s (at most 128 atoms) to 9.4 min (at most 128 atoms, 12 faces) on 16 vCPUs (AMD EPYC), summing to 33 min.", "r²SCAN single point, 19 runs: from 17 s (37 atoms, 30 k-points) to 7.8 min (111 atoms, 56 k-points, cell with vacuum) on 16 vCPUs (AMD EPYC), summing to 54 min.", "r²SCAN single point, 2 runs (222 atoms, 28 k-points, cell with vacuum): 11 to 13 min each on 32 vCPUs (AMD EPYC).", "r²SCAN single point with band energies (37 atoms, 18 k-points, bands at 1 k-point): 12 s on 16 vCPUs (AMD EPYC).", "HSE06 single point with band energies (37 atoms, 18 k-points, bands at 5 k-points): 79 s on 16 vCPUs (AMD EPYC).", "Together these used 37 vCPU-hours.", "These runs were for 8 cuts of its faces together."]}}